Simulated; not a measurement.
{"formula": "Ti6MnSb2", "space_group": "P-62m", "property": "plasma frequency and Fermi velocity", "method": {"name": "r²SCAN", "program": "The DFT code and BoltzTraP2 26.3.1", "known_error": "In our tests on 28 metals, its plasma frequencies missed the measured ones by 13% in the median and were mostly too high, most of all in the magnets Fe and FeSn, at 1.7 and 2.6 times the measured."}, "notes": ["BoltzTraP2 interpolated the bands from 784 irreducible k-points. The sums over the Fermi surface are at 300 K, without spin–orbit coupling. The plasma frequency is Drude's, unscreened. All electrons are taken to have one mean free path λ, which isn't calculated. Correlations that make electrons heavier are left out.", "These are the figures of the magnetic order that is given, and can change much with that order.", "The remaining notes are on the crystal's structure and ground state.", "r²SCAN can give a metal moments that are too large, or that the real one lacks, and can choose the wrong order."], "caution": "The crystal's structure or ground state is in some doubt; see the notes after the results.", "values": {"plasma_frequency_eV": 1.91, "rms_fermi_velocity_1e5_m_per_s": 1.89, "resistivity_times_mean_free_path_1e-16_ohm_m2": 27.7, "lowest_plasma_frequency_eV": 0.99, "highest_plasma_frequency_eV": 3.0, "resistivity_times_mean_free_path_along_best_axis_1e-16_ohm_m2": 11.7, "resistivity_times_mean_free_path_along_worst_axis_1e-16_ohm_m2": 86.5}, "structure": {"cell": {"a": 7.27, "c": 3.48}, "sites": [["Ti", "3f", 0.3899, 0, 0], ["Ti", "3g", 0.7606, 0, 0.5], ["Mn", "1a", 0, 0, 0], ["Sb", "2d", "1/3", "2/3", 0.5]], "relaxed_in": "r²SCAN", "starting_structure": "a calculated one from the Open Quantum Materials Database"}, "ground_state": {"method": "r²SCAN", "program": "dft", "energy_above_hull_meV_per_atom": 34, "magnetic_order": "antiferromagnetic"}, "notes_on_the_results": {"notes": ["The plasma frequency is 0.99 eV in the ab plane and 3.00 along c, with a root mean square of 1.91. On their own k-mesh, these sums have 0.69 states per eV and atom at the Fermi level.", "The resistivity times λ is 86.5 × 10⁻¹⁶ Ω m² in the ab plane and 11.7 along c, with a harmonic mean of 27.7.", "The remaining notes are on the crystal's structure and ground state.", "In its magnetic order, a distortion shifts atoms by up to 0.01 Å, which is averaged out in the structure that is given."]}, "run_times": {"this_property": ["r²SCAN single point with band energies, 8 runs (18 atoms, 336 k-points, spin-polarised): from 68 s (bands at 54 k-points) to 3.6 min (bands at 320 k-points) on 16 vCPUs (AMD EPYC), summing to 20 min.", "BoltzTraP2, band interpolation and Boltzmann transport, 4 runs (18 atoms, 30 bands): from 7 s (54 irreducible k-points) to 13 s (784 irreducible k-points) on 4 vCPUs (Intel Xeon), summing to 39 s.", "Together these used 5.3 vCPU-hours."]}}